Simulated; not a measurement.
{"formula": "AuInTe2", "space_group": "Pccm", "property": "refractive index and optical absorption", "method": {"name": "r²SCAN+rVV10 by independent particles, moved to HSE06's gap, without excitons, local fields, phonons or spin–orbit coupling", "program": "dft", "known_error": "In our tests on 54 crystals with direct gaps over 1.2 eV, it missed the refractive index measured below the gap by 3% on average, while Abbe numbers were about a quarter too high, and absorption near the edge was often only half the measured."}, "notes": ["Local fields would lower the index and the absorption most for light polarised perpendicular to its layers. In our tests on four layered semiconductors, that index less the one within the layers was 0.2 to 0.6 too high, so a large birefringence may be half the real one, and a small one many times too small or of the wrong sign. If p, d or f levels of Au and Te form a band edge, spin–orbit coupling mixes them, which can brighten a weak or forbidden transition, though not one that parity forbids, and can shrink the spread between polarisations.", "The onsets share the error of HSE06's gap. In our tests on 150 semiconductors to which it gave 1 to 4 eV, HSE06 missed the measured gap by 0.3 eV on average, and was up to about 1 eV too narrow in ionic ones.", "The remaining notes are on the crystal's structure and ground state.", "Without spin–orbit coupling, a narrow gap in r²SCAN+rVV10 of a compound of Sb, Te, Hg or Tl can be too wide as well as too narrow.", "With spin–orbit coupling a gap in r²SCAN+rVV10 is usually too narrow, so it needn't be nearer the real one than the gap without."], "caution": "Some of these results are doubtful; see the notes after them.", "structure": {"cell": {"a": 4.997, "b": 7.274, "c": 7.093}, "sites": [["Au", "2a", 0, 0, 0], ["In", "2g", 0, 0.5, 0.25], ["Te", "4q", 0.3116, 0.282, 0]], "relaxed_in": "r²SCAN+rVV10", "starting_structure": "a calculated one from the Alexandria database"}, "values": {"refractive_index_at_long_wavelengths": 3.05, "electronic_permittivity": 9.28, "refractive_index_at_589_nm": 3.6, "refractive_index_at_589_nm_by_polarisation": {"along a": 3.42, "along b": 3.77, "along c": 3.6}, "birefringence_at_long_wavelengths": 0.248, "birefringence_at_589_nm": 0.345, "abbe_number": null, "onset_of_direct_absorption_at_1_per_μm_eV": 1.89, "onset_above_band_gap_eV": 0.87, "onset_of_direct_absorption_at_10_per_μm_eV": 2.6, "direct_absorption_at_589_nm_per_μm": 1.7, "efficiency_of_an_ideal_solar_cell_0.5_μm_thick_by_direct_absorption_percent": 12.4}, "measured": ["Measured on AuInTe2 (amorphous): refractive index 3.8 (film, at 650 nm).", "Measured on AuInTe2 (chalcopyrite, I-42d): refractive index 3.3 (film, at 650 nm)."], "ground_state": {"method": "r²SCAN+rVV10", "program": "dft", "energy_above_hull_meV_per_atom": 24, "magnetic_order": "none"}, "notes_on_the_results": {"notes": ["Every transition is moved up by 0.40 eV, which makes the least direct gap 1.49 eV, as in HSE06. The band gap in HSE06 is 1.01 eV, and without phonons nothing is absorbed between the two.", "The transition across r²SCAN+rVV10's least direct gap, at Γ, is forbidden or nearly so: its Kane energy 2|p|²/m is under 0.01 eV. The first transition at that point whose mean Kane energy is 1 eV or more lies 0.17 eV higher.", "Direct absorption that is under 1 per μm, but can still matter in a thick piece, begins at the least direct gap of 1.49 eV.", "Some polarisation reaches 1 per μm at 1.72 eV, and at 2.09 eV all of them do, a spread of 0.37 eV. By axis, it is first reached at 1.72 eV along a, 2.09 eV along b and 1.88 eV along c.", "Up to 8 eV, the mean ε₂, smoothed by 0.1 eV, has a peak of 15 at 4.0 eV.", "Light of 589 nm lies above the direct gap, so the index there is the real part of a complex one, which we haven't tested and which can change fast with the wavelength. The mean index rises by 0.5627 from 656 to 486 nm, for an Abbe number of 4.6, which doesn't count, since the crystal absorbs at or near those wavelengths.", "Sunlight (AM1.5G) offers 47.4 mA/cm² above the band gap of 1.01 eV, of which a film 500 nm thick on a mirror, with no reflection at its front, absorbs 19.3 by direct transitions. With only the radiative loss of a perfect absorber with that gap, a film's efficiency would be 12.4%. With so indirect a gap a real film also absorbs with a phonon's help, as silicon does, and could be far more efficient.", "Spin–orbit coupling, which is left out, narrows the least direct gap by 0.24 eV, and may move the onsets by as much. The absorption at 589 nm could then be much stronger.", "The remaining notes are on the crystal's structure and ground state.", "Another structure of this formula, one from OQMD in space group I-42m, lies 16 meV per atom below the crystal."]}, "run_times": {"this_property": ["HSE06 single point with band energies (8 atoms, 54 k-points, bands at 4 k-points): 20 s on 16 vCPUs (AMD EPYC).", "r²SCAN+rVV10 single point with independent-particle optics (8 atoms, 128 k-points, 110 bands, k·p interpolation between the k-points): 73 s on 4 vCPUs (AMD EPYC).", "r²SCAN+rVV10 single point with independent-particle optics (8 atoms, 128 k-points, 1 k-point for the optics, 14 empty bands): 27 s on 4 vCPUs (AMD EPYC).", "Together these used 12 vCPU-minutes."]}}